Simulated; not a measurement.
{"formula": "Sr2Ru3O8", "space_group": "C2/m", "property": "Mössbauer parameters", "of": {"nucleus": "99Ru"}, "method": {"name": "r²SCAN", "program": "dft", "known_error": "In our tests its isomer shifts missed 11 measured ones by 0.06 mm/s on average, of a range of 1.9."}, "notes": ["The parameters are for atoms at rest. Velocities are for the γ ray of 89.4 keV. The coupling is eQVzz, for the excited level's tabulated quadrupole moment Q of +231 mb (Stone, IAEA, INDC(NDS)-0833, 2021). A site's number counts its element's sites in the structure's order.", "The hyperfine field rests on the calculated magnetic order, leaves out its orbital and dipolar parts, which can be as large, and isn't given as a value. In our tests on two oxides, with parallel spins, it was 0.9 and 2.9 times the measured one.", "The isomer shift is against Ru metal, from the density at the nucleus by a straight line that is fitted to the measured shifts of 11 sites. Four of those are complex ions, which we calculated in salts of our own choice. We haven't compared this nucleus's calculated couplings with measured ones.", "The gradients are those of the magnetic state, whose order, uneven filling of the orbitals or slight distortion can give a site a gradient or an asymmetry that the structure's symmetry forbids.", "The gradient at Ru depends on how its open d shell is filled, which spin–orbit coupling, left out here, can change. In our tests on four salts of Fe with nearly degenerate d orbitals, the splittings were mostly 1.6 to 3 times too large.", "The remaining notes are on the crystal's structure and ground state.", "r²SCAN can choose the wrong magnetic order, or give one to a crystal that really has none."], "caution": "The crystal's structure or ground state is in some doubt; see the notes after the results.", "values": {"sites": {"Ru1": {"isomer_shift_mm_per_s": -0.31, "quadrupole_coupling_mm_per_s": 1.4, "Vzz_1e21_V_per_m2": 18.0, "asymmetry": 0.26, "Vzz_axis": "at 44° to its shortest bond (to O)", "contact_hyperfine_field_T": null}, "Ru2": {"isomer_shift_mm_per_s": -0.23, "quadrupole_coupling_mm_per_s": 0.86, "Vzz_1e21_V_per_m2": 11.1, "asymmetry": 0.04, "Vzz_axis": "at 16° to its shortest bond (to O)", "contact_hyperfine_field_T": null}}, "mean_isomer_shift_mm_per_s": -0.26}, "structure": {"cell": {"a": 11.507, "b": 6.345, "c": 5.272, "beta": 110.9}, "sites": [["Sr", "4i", 0.2804, 0, 0.8296], ["Ru", "2a", 0, 0, 0], ["Ru", "4h", 0, 0.2569, 0.5], ["O", "4i", 0.0929, 0, 0.4059], ["O", "4i", 0.3993, 0, 0.529], ["O", "8j", 0.0982, 0.2154, 0.8869]], "relaxed_in": "r²SCAN", "starting_structure": "a calculated one, made by putting other elements into a structure from the Materials Project or the Crystallography Open Database and relaxing it with the learned potential PET-OMat"}, "ground_state": {"method": "r²SCAN", "program": "dft", "energy_above_hull_meV_per_atom": 39, "magnetic_order": "antiferromagnetic"}, "notes_on_the_results": {"notes": ["At Ru1 the calculation gives a contact hyperfine field of size 35.9 T.", "At Ru2 the calculation gives a contact hyperfine field of size 39.9 T.", "By Löwdin's projections, Ru1's d orbitals hold 6.23 electrons, and dxy + dx²−y² − (dxz + dyz)/2 − dz² is +0.56, with z along the axis of Vzz; Ru2's d orbitals hold 6.23 electrons, and dxy + dx²−y² − (dxz + dyz)/2 − dz² is +0.48, with z along the axis of Vzz. These counts move charge from anions to cations, so they compare only between sites with like neighbours, and to about 0.03 electron. A positive imbalance makes Vzz more positive, but uneven p orbitals, which aren't counted, often outweigh it.", "The remaining notes are on the crystal's structure and ground state.", "Without a U, the gap in r²SCAN of a compound with moments on an open d shell can be several times too narrow.", "The ground state leaves out spin–orbit coupling, which is strong on Ru, and can change or remove the moments, and with them the order and any gap."]}, "run_times": {"this_property": ["r²SCAN single point with electric field gradients (26 atoms, 120 k-points, spin-polarised): 67 s on 16 vCPUs (AMD EPYC).", "r²SCAN single point (26 atoms, 120 k-points, spin-polarised): 99 s on 16 vCPUs (AMD EPYC).", "Together these used 44 vCPU-minutes."]}}